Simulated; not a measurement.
{"formula": "SrSnO3", "space_group": "Imma", "property": "point defect", "of": {"defect": "Sn on Sr's site"}, "method": {"name": "r²SCAN supercell at one k-point, searched from several starting structures in PBEsol, relaxed in VASP, given its energies by single points in our DFT code, corrected for its size, and set against HSE06's band edges, with VASP's changes of energy in a larger supercell of 130 atoms", "program": "VASP 6.6.1 for the supercells' structures, with our DFT code for their energies, our DFT code for the band edges and the permittivity, and pydefect 0.10.1 for the correction", "known_error": "This sort of defect wasn't checked systematically, but donors' levels deeper than 0.1 eV were 0.4 eV from measured ones on average, and anion vacancies' 0.6 eV; formation energies were 0.5 eV off for Schottky and Frenkel pairs, nearly all in halides, and a like calculation of neutral oxygen vacancies was 0.8 eV off; those tests had no larger supercell. All those tests but the oxygen vacancies' had VASP's energies for the supercells, and not our DFT code's. The cells weren't relaxed again in our DFT code, which would usually change the energies only slightly. A capture's relaxation and emission peak are more sensitive to that."}, "notes": ["Charges from +2 to 0 were calculated, in a supercell of 60 atoms whose images lie 9.9 Å apart. There, at one mean-value k-point, away from Γ, VASP relaxed 14 defect structures with PBEsol, and then, with r²SCAN, the best at each charge that the defect held. A relaxation stops, often at its first step in the second functional, once it is predicted to gain under 4 meV more in the first or 8 meV in the second, and that gain is counted. One that runs out of steps may have up to 50 meV left. The size correction (after Kumagai and Oba) uses a static permittivity of 13 to 22 by axis.", "The remaining notes are on the crystal's structure and ground state.", "The gap in r²SCAN is typically 20 to 30% too narrow, by our tests."], "caution": "Some of these results are doubtful; see the notes after them.", "structure": {"cell": {"a": 5.717, "b": 8.051, "c": 5.763}, "sites": [["Sr", "4e", 0, 0.25, 0.4927], ["Sn", "4a", 0, 0, 0], ["O", "4e", 0, 0.25, 0.9268], ["O", "8g", 0.25, 0.0402, 0.25]], "relaxed_in": "r²SCAN", "starting_structure": "a calculated one from the Materials Project"}, "values": {"host_band_gap_eV": 3.47, "stable_charges": [2, 0], "further_charges_may_be_stable": true, "transition_levels": [{"charges": "+2/0", "above_valence_band_eV": 2.42, "below_conduction_band_eV": 1.05}], "formation_energy_with_fermi_level_at_valence_band_top_eV": {"+2": -3.66, "+1": -1.02, "0": 1.18}, "formation_energy_with_fermi_level_in_mid_gap_eV": -0.19, "growth_for_these_energies": {"favours_the_defect": "most", "chemical_potentials_from_elements_at_0_K_eV": {"Sn": 0.0, "Sr": -3.98}, "in_equilibrium_with": ["elemental Sn", "solid SnO₂ from the Materials Project"]}, "opposite_growth": {"chemical_potentials_from_elements_at_0_K_eV": {"Sn": -4.08, "Sr": -5.01}, "in_equilibrium_with": ["O₂ gas at 1000 K and 1 bar", "solid Sr₃Sn₂O₇ from the Materials Project"], "adds_to_formation_energy_eV": 3.05}, "capture_of_a_carrier": {"charge_before": 0, "captures": "hole", "zero_phonon_line_eV": 2.2, "relaxation_energy_eV": 1.07, "mean_phonon_energy_meV": 44, "huang_rhys_factor": 24.4, "classical_barrier_to_nonradiative_capture_eV": 0.3, "emission_peak_if_radiative_eV": 1.14, "emission_width_at_300_K_eV": 0.61}}, "ground_state": {"method": "r²SCAN", "program": "our DFT code", "energy_above_hull_meV_per_atom": 0, "magnetic_order": "none"}, "notes_on_the_results": {"notes": ["The perfect crystal gains by a distortion that a defect or a carrier set off in another calculation, so it is probably unstable at 0 K, and these numbers are for the undistorted form.", "Aligned by the mean electrostatic potential, HSE06's valence-band top lies 0.81 eV below r²SCAN's, and its conduction-band bottom 0.08 eV above r²SCAN's, whose gap is 2.58 eV with the supercell's settings. These values leave out spin–orbit coupling, which hardly changes the ground state's gap. Unless it is said below, a deep level stays put while those edges move, so its depth changes by that edge's shift.", "The formation energies and levels are from single points in our DFT code with r²SCAN, at the same k-point, on the structures that VASP relaxed: the perfect cell's and the defect's at charges of +2, +1 and 0. The elements' energies are our DFT code's too, as the chemical potentials are. The structures, the spins, the orbitals that decide which states count, the changes in the larger supercell and the relaxation that follows a capture are VASP's. So are r²SCAN's own gap and band edges above, and the energy by which the perfect crystal traps a carrier, which therefore compares only roughly with the energies here.", "With r²SCAN, VASP also relaxed the states that are stable or nearly so in a larger supercell, of 130 atoms whose images lie 12.7 Å apart, and corrected them likewise. That changed their energies by −0.04 eV at +2, 0.00 eV at +1 and −0.02 eV at 0. The results include those changes, while the structures, the relaxation that follows a capture and any other state's energy are the first cell's. Counting from the valence-band top, the first cell alone gave (+2/0) at 2.41 eV.", "The level (+2/0) takes more than one electron at once (negative U), and there the charge +1 lies 0.22 eV higher.", "At a charge of +2, it has 6 O at 2.10 to 3.08 Å, where Sr had 7 O at 2.50 to 2.90 Å (of which 1 O is now 3.10 Å away). At a charge of 0, it has 6 O at 2.37 to 3.09 Å, where Sr had 7 O at 2.50 to 2.90 Å (of which 1 O is now 2.90 Å away).", "At a charge of 0 the defect can capture a hole from the valence-band top, which frees 2.20 eV. The atoms then move, by 2.6 amu^½ Å in mass-weighted distance, and give 1.07 eV to phonons, so the emission peaks at 1.14 eV. Of that relaxation, 0.39 eV is the correction for the cell's size, mostly for the ions' polarisation beyond it. The motion and its forces are only those within the cell. By the forces that set off that motion, the phonons' mean energy is 44 meV, and so the Huang–Rhys factor is 24. That makes the band 0.51 eV wide at half its height in the cold, and 0.61 eV at 300 K. The two states' parabolas cross 0.30 eV up, which is the classical barrier to capture without light. Any error in HSE06's gap passes into these energies. This capture is at the level (+1/0), 2.20 eV above the valence-band top and 1.27 eV below the conduction-band bottom. That isn't among the levels above, since the state at a charge of +1 misses being stable by 0.22 eV where it comes nearest. In that state, with one unpaired electron and 59% of the atoms' spin on one Sn and one O, it has 7 O at 2.24 to 3.09 Å, where Sr had 7 O at 2.50 to 2.90 Å. Stiff modes rule the phonons' mean energy, so the Huang–Rhys factor is a lower bound. The hole is taken from its band's edge, though by this method it first traps itself in this crystal, by 0.40 eV, which would lower the zero-phonon line by as much. In our tests in GaN, this method's emission peaks were 0.15 to 0.9 eV too low.", "No run was made at a negative charge, since the search stops where PBEsol shows no level of the defect's own for more electrons, so such a state isn't ruled out.", "O₂ is taken as no richer than at 1000 K and 1 bar, and all else is at 0 K. With the Fermi level less than 1.83 eV above the valence-band top its energy is below zero, so it would form until it had pushed the Fermi level back.", "Only the nearest neighbours are listed, so longer bonds may be left out. HSE06 often makes so wide a gap too narrow, by a few tenths of an eV or, in the widest, by over 2 eV, so levels may lie further from one edge or both than is given, and one just inside the true gap may be missed. The edges' error also passes into the formation energies of charged states, and of those with a shallow or localised carrier.", "Another form of this crystal is 4 meV per atom lower, so this one may be unstable to a distortion that this supercell can't hold."]}, "run_times": {"this_property": ["Our DFT code, r²SCAN single point, 5 runs: from 7 s (10 atoms, 4×4×4 k-mesh) to 99 s (60 atoms, 1 k-point, spin-polarised, charged cell) on 4 vCPUs, summing to 3.8 min.", "Our DFT code, HSE06 single point with band energies (10 atoms, 4×4×4 k-mesh, bands at 1 k-point): 32 s on 16 vCPUs (AMD EPYC).", "Our DFT code, r²SCAN single point with band energies (10 atoms, 5×5×5 k-mesh, bands at 4 k-points): 8 s on 4 vCPUs (AMD EPYC).", "Our DFT code, r²SCAN DFPT Γ-point phonons, permittivity and Born charges with their ground state (10 atoms, 5×5×5 k-mesh, further k-points of its own for the field's response): 25 s on 16 vCPUs (AMD EPYC).", "pydefect, finite-size charge corrections, 12 runs: 2 to 3 s each on 4 vCPUs (AMD EPYC), summing to 29 s.", "Its runs, timed or not, include those on the perfect crystal, and any on an element, but not those behind its hull of competing phases."]}}